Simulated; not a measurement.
{"guest": "As", "face": "TaSi₂(10-12)", "about": "As in place of Si, from the face inwards. That bears on whether it gathers at the face of a growing film of TaSi2, or is buried in it. The face was cut from the crystal with a = 4.80, c = 6.59 Å, with Si outermost.", "method": "Plane-wave PAW DFT in VASP 6.6.1, with its usual datasets at 450 eV. rev-vdW-DF2 made the structures, from the proposals of the learned potential PET-MAD. RPBE, BEEF-vdW and r²SCAN+rVV10 are single points on those, with all lengths scaled to each one's own lattice. The face is an ideal one, in a small cell with no other defect, and energies are electronic unless they say otherwise. The slab is Ta24Si52, 10.2 Å thick with its lowest 24 atoms held, in a cell of 1.02 nm² by 23.9 Å. Its k-mesh is 2×2 shifted for structures and 4×3 shifted for energies, which are extrapolated from a Gaussian smearing of 0.2 eV, and have a dipole correction. The slab's runs have no spin, and each state was tested for a magnet from one start in rev-vdW-DF2. As the clean slab relaxed, an atom moved by 0.37 Å from the ideal cut. Against rev-vdW-DF2's, lengths are +0.6% in RPBE, +0.0% in BEEF-vdW, -0.5% in r²SCAN+rVV10. The guest is counted from AsH3 less 3/2 H2, in the gas, and the atom that it replaces from solid Si, which needn't be in equilibrium with this compound.", "search": "One Si atom was replaced in each of 4 of its planes. At each site, PET-MAD relaxed 32 starts up to 1.5 Å off the site, and DFT the lowest one or two that stayed within 2.4 Å of it and left the other atoms on theirs. Any structure in which whole planes of the film had slid was set aside, even if lower, since these values are for the unfaulted film. The guest may be lower between the atoms, on top of the face, or where a neighbour has filled the site, none of which is sought here, and nor is any barrier.", "known_errors": ["Our check against measurements, mostly quoted ones, had only lone atoms in pure metals, with no halogen and only two on a lattice site. It added the interstitials' zero-point energies. For the deepest H's energy against the enthalpy of solution in the bulk, in 14 cases (H), rev-vdW-DF2 was off by a mean 0.11 eV (24% of their mean size), and by 21% in the changes between them, which met our mark. The first figure is 42% in RPBE, 52% in BEEF-vdW and 23% in r²SCAN+rVV10. For the face's state against the deepest, beside the enthalpy of segregation, in 15 cases (C, S, Si and H), rev-vdW-DF2 was off by a mean 0.29 eV (23% of their mean size), and by 56% in the changes between them, which missed our mark. The first figure is 25% in RPBE, 25% in BEEF-vdW and 30% in r²SCAN+rVV10. Those on a lattice site were off by 0.70 eV (50%) and 0.75 eV (79%), against measurements that we had marked beforehand as weak.", "In random samples, the differences between a case's states and tops moved by a mean 0.01 eV (1% of their mean size) and at most 0.10 eV, in 174 cases, with two more k-points each way in rev-vdW-DF2. Lone atoms' formation energies then moved by a mean 0.01 eV (1% of their mean size) and at most 0.14 eV, in 171 cases. The Bader charges' grid wasn't tested.", "Our DFT code, a second code with its own datasets, differed on the energies between states and tops by a mean 0.02 eV (1% of their mean size) and at most 0.14 eV, in 122 cases, and in r²SCAN+rVV10 by a mean 0.02 eV (1% of their mean size) and at most 0.15 eV, in 122 cases. It didn't repeat the formation energies.", "On lattice sites, a larger slab moved those differences in rev-vdW-DF2 by a mean 0.11 eV (13% of their mean size) and at most 0.53 eV, in 18 cases, and the formation energies by a mean 0.09 eV (5% of their mean size) and at most 0.59 eV, in 20 cases.", "Between the atoms, a larger slab moved those differences in rev-vdW-DF2 by a mean 0.08 eV (4% of their mean size) and at most 0.37 eV, in 9 cases, and the formation energies by a mean 0.05 eV (4% of their mean size) and at most 0.20 eV, in 9 cases.", "With three times the starts, on the same potential, 1 of 119 states and 1 of 15 tops were new or over 0.05 eV lower."], "sites": [{"site_under_the_outermost_atoms_Å": 0.0, "the_guest_lies": "in the site", "formation_energy_eV": {"rev-vdW-DF2": -1.54, "RPBE": -1.08, "BEEF-vdW": -1.43, "r²SCAN+rVV10": -1.46, "range": "0.46 eV, 33% of their mean size", "signs": "agree"}, "energy_over_that_at_4.2_Å_eV": {"rev-vdW-DF2": -1.18, "RPBE": -1.28, "BEEF-vdW": -1.31, "r²SCAN+rVV10": -1.29, "range": "0.13 eV, 10% of their mean size", "signs": "agree"}, "in_rev-vdW-DF2": {"move_off_the_site_Å": 0.15, "height_over_the_clean_face's_outermost_atoms_Å": 0.14, "nearest_neighbours_Å": {"Si": [2.61, 2.63], "Ta": [2.7, 2.71, 2.75]}, "bader_charge_e": -0.65, "largest_move_of_a_film_atom_Å": 0.04, "it_and_its_neighbours_Å": "As 0.00 0.00 0.14; Si -0.04 2.08 -1.44; Si -1.25 -1.09 -1.91; Ta 2.37 0.90 -0.79; Ta 1.16 -2.04 -1.21; Ta -2.42 0.90 -0.80"}}, {"site_under_the_outermost_atoms_Å": 0.4, "the_guest_lies": "in the site", "formation_energy_eV": {"rev-vdW-DF2": -1.6, "RPBE": -1.13, "BEEF-vdW": -1.5, "r²SCAN+rVV10": -1.51, "range": "0.47 eV, 33% of their mean size", "signs": "agree"}, "energy_over_that_at_4.2_Å_eV": {"rev-vdW-DF2": -1.23, "RPBE": -1.33, "BEEF-vdW": -1.37, "r²SCAN+rVV10": -1.34, "range": "0.14 eV, 11% of their mean size", "signs": "agree"}, "in_rev-vdW-DF2": {"move_off_the_site_Å": 0.18, "height_over_the_clean_face's_outermost_atoms_Å": -0.2, "nearest_neighbours_Å": {"Si": [2.59, 2.65], "Ta": [2.71, 2.82, 2.82]}, "bader_charge_e": -0.64, "largest_move_of_a_film_atom_Å": 0.07, "it_and_its_neighbours_Å": "As 0.00 0.00 -0.20; Si 1.16 -0.87 -2.34; Si 0.01 2.04 -1.89; Ta -1.22 -1.98 -1.59; Ta -2.40 1.08 -1.22; Ta 2.40 1.07 -1.22"}}, {"site_under_the_outermost_atoms_Å": 1.9, "the_guest_lies": "in the site", "formation_energy_eV": {"rev-vdW-DF2": -0.5, "RPBE": 0.07, "BEEF-vdW": -0.26, "r²SCAN+rVV10": -0.3, "range": "0.57 eV, 202% of their mean size", "signs": "differ"}, "energy_over_that_at_4.2_Å_eV": {"rev-vdW-DF2": -0.13, "RPBE": -0.13, "BEEF-vdW": -0.14, "r²SCAN+rVV10": -0.13, "range": "0.01 eV, 8% of their mean size", "signs": "agree"}, "in_rev-vdW-DF2": {"move_off_the_site_Å": 0.1, "height_over_the_clean_face's_outermost_atoms_Å": -1.81, "nearest_neighbours_Å": {"Si": [2.56, 2.66, 2.67, 2.96, 2.98], "Ta": [2.56, 2.65, 2.67, 2.71, 3.03]}, "bader_charge_e": -0.78, "largest_move_of_a_film_atom_Å": 0.25, "it_and_its_neighbours_Å": "As 0.00 0.00 -1.81; Si 1.23 1.19 0.09; Ta -1.20 2.02 -0.79; Ta 2.40 -0.96 -1.21; Si -1.17 -1.87 -3.30; Si 0.18 -2.17 -0.27; Ta -2.42 -0.96 -1.23; Ta 1.20 -0.70 -4.13; Si 2.41 1.29 -2.93; Si -2.45 1.29 -2.92; Ta 0.00 2.32 -3.74"}}, {"site_under_the_outermost_atoms_Å": 4.2, "the_guest_lies": "in the site", "formation_energy_eV": {"rev-vdW-DF2": -0.36, "RPBE": 0.2, "BEEF-vdW": -0.12, "r²SCAN+rVV10": -0.17, "range": "0.56 eV, 264% of their mean size", "signs": "differ"}, "in_rev-vdW-DF2": {"move_off_the_site_Å": 0.01, "height_over_the_clean_face's_outermost_atoms_Å": -4.15, "nearest_neighbours_Å": {"Ta": [2.59, 2.63, 2.72, 2.74, 2.85], "Si": [2.64, 2.66, 2.71, 2.88, 2.88]}, "bader_charge_e": -0.73, "largest_move_of_a_film_atom_Å": 0.09, "it_and_its_neighbours_Å": "As 0.00 0.00 -4.15; Ta -0.07 0.23 -1.57; Ta -1.26 -0.88 -6.29; Si 0.03 2.48 -3.25; Si 1.19 -1.95 -5.52; Si 2.35 1.05 -5.00; Ta 2.33 -1.12 -3.30; Ta -0.05 2.13 -5.87; Ta -2.48 -1.13 -3.30; Si -2.56 1.03 -4.99; Si -0.14 -2.27 -2.38"}}], "run_times": ["rev-vdW-DF2 single points on a crystal at several volumes in VASP, 2 runs (2 to 9 atoms): 395 to 716 s each on 16 vCPUs (AMD EPYC).", "RPBE single points on a crystal at several volumes in VASP, 2 runs (2 to 9 atoms): 23 to 119 s each on 16 vCPUs (AMD EPYC).", "BEEF-vdW single points on a crystal at several volumes in VASP, 2 runs (2 to 9 atoms): 395 to 758 s each on 16 vCPUs (AMD EPYC).", "r²SCAN+rVV10 single points on a crystal at several volumes in VASP, 2 runs (2 to 9 atoms): 367 to 454 s each on 16 vCPUs (AMD EPYC).", "a search with the learned potential PET-MAD, 5 runs (76 atoms): 40 to 63 s each on 16 vCPUs (AMD EPYC, Intel Xeon).", "rev-vdW-DF2 relaxation of a slab in VASP, with the learned potential PET-MAD choosing the steps, 6 runs (76 atoms): 544 to 734 s each on 16 vCPUs (AMD EPYC, Intel Xeon).", "rev-vdW-DF2 single point on a slab in VASP, with Bader's charges by critic2, 5 runs (76 atoms): 369 to 645 s each on 16 vCPUs (AMD EPYC, Intel Xeon).", "RPBE, BEEF-vdW and r²SCAN+rVV10 single points on a slab in VASP, 5 runs (76 atoms): 2,174 to 3,149 s each on 16 vCPUs (AMD EPYC, Intel Xeon).", "rev-vdW-DF2 test for spin in VASP, 5 runs (76 atoms): 639 to 1,124 s each on 16 vCPUs (AMD EPYC, Intel Xeon).", "rev-vdW-DF2 relaxation of a molecule, and its single points in four functionals, in VASP, 2 runs (2 to 4 atoms): 132 to 254 s each on 16 vCPUs (AMD EPYC)."]}